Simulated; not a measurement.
{"formula": "ZnIn2Te3Se", "space_group": "P1", "property": "point defect", "of": {"defect": "Te vacancy", "site": ["Te", "1a", 0.6425, 0.1416, 0.2621]}, "method": {"name": "DD-RSH-CAM supercell at one k-point, with the atoms held where r²SCAN+rVV10 left them after a search in PBEsol, and corrected for its size", "program": "VASP 6.6.1, with our DFT code for the band gap and the permittivities, and pydefect 0.10.1 for the correction", "known_error": "Seven anion vacancies' levels were 0.2 eV from measured ones on average."}, "notes": ["Charges from +2 to −4 were calculated, in a supercell of 49 atoms whose images lie 11.3 Å apart. There, at one mean-value k-point, away from Γ, VASP relaxed 21 defect structures with PBEsol, and then, with r²SCAN+rVV10, the best at each charge that the defect held. A relaxation stops, often at its first step in the second functional, once it is predicted to gain under 4 meV more in the first or 8 meV in the second, and that gain is counted. One that runs out of steps may have up to 50 meV left. The size correction (after Kumagai and Oba) uses a static permittivity of 11.1 to 11.8 by axis. Of three sites it is on the one that is lowest at a charge of +2, by 0.05 and 0.05 eV in PBEsol. Its other charges were started only there, and on another site its levels may differ.", "VASP then ran DD-RSH-CAM on six of the defect's structures and on the perfect cell, with the atoms held. Those are the states that were stable in r²SCAN or might become so, and the hybrid hasn't tested any other charge. The valence-band top is the perfect cell's highest level, moved by r²SCAN's step from its k-point to the true top, and the gap of 1.9 eV is DD-RSH-CAM's by our DFT code. These values leave out spin–orbit coupling, which narrows the ground state's gap by 0.21 eV. DD-RSH-CAM's share of exact exchange falls from 100% at short range to 12% at long range, which is the inverse of the crystal's electronic permittivity, and is half way between at 0.4 Å.", "Only the nearest neighbours are listed, so longer bonds may be left out.", "The remaining notes are on the crystal's structure and ground state.", "The gap in r²SCAN+rVV10 is typically 20 to 30% too narrow, by our tests.", "With spin–orbit coupling a gap in r²SCAN+rVV10 is usually too narrow, so it needn't be nearer the real one than the gap without."], "caution": "Some of these results are doubtful; see the notes after them.", "structure": {"cell": {"a": 6.047, "b": 6.06, "c": 7.409, "alpha": 65.96, "beta": 65.98, "gamma": 89.43}, "sites": [["Zn", "1a", 0, 0, 0], ["In", "1a", 0.2355, 0.7572, 0.4841], ["In", "1a", 0.4818, 0.5195, 0.9975], ["Te", "1a", 0.393, 0.3567, 0.7263], ["Te", "1a", 0.6425, 0.1416, 0.2621], ["Te", "1a", 0.8585, 0.9348, 0.7283], ["Se", "1a", 0.0877, 0.6283, 0.247]], "relaxed_in": "r²SCAN+rVV10", "starting_structure": "a calculated one from the Open Quantum Materials Database"}, "values": {"host_band_gap_eV": 1.89, "stable_charges": [2, 0, -2], "transition_levels": [{"charges": "+2/0", "above_valence_band_eV": 0.42, "below_conduction_band_eV": 1.47}, {"charges": "0/-2", "above_valence_band_eV": 1.71, "below_conduction_band_eV": 0.19}]}, "ground_state": {"method": "r²SCAN+rVV10", "program": "our DFT code", "energy_above_hull_meV_per_atom": 9, "magnetic_order": "none"}, "notes_on_the_results": {"notes": ["As the Fermi level rises through the gap, the defect's charge goes from +2 to 0, then −2. (+2/0) lies 0.42 eV above the valence-band top and 1.47 eV below the conduction-band bottom. It takes more than one electron at once (negative U), and there the charge +1 lies 0.77 eV higher. (0/−2) lies 1.71 eV above the valence-band top and 0.19 eV below the conduction-band bottom. It takes more than one electron at once (negative U), and there the charge −1 lies 0.14 eV higher.", "Counting from the valence-band top, the study from r²SCAN+rVV10's energies, in HSE06's gap of 1.6 eV, has (+2/0) at 0.19 eV; (0/−2) at 1.42 eV. That puts (+2/0) 1.45 eV and (0/−2) 0.22 eV below HSE06's conduction-band bottom.", "At a charge of +2, its nearest Zn (at first 2.66 Å away) moves about 0.7 Å outwards, and its 2 nearest In (at first 2.81 Å away) move about 0.75 Å outwards. At a charge of 0, its nearest Zn (at first 2.66 Å away) moves about 0.65 Å outwards, and its 2 nearest In (at first 2.81 Å away) move about 0.5 Å inwards. At a charge of −2, one In atom nearby moves 1.2 Å towards the site, and then has 1 Zn at 2.71 Å, 1 Se at 2.77 Å, 2 Te at 3.05 to 3.24 Å and 1 In at 3.06 Å, while one other In atom moves 0.7 Å towards the site.", "That near the conduction-band bottom, and at so high a charge, (0/−2) may not lie in the gap at all, given the error of the correction for the cell's size."]}, "run_times": {"this_property": ["Our DFT code, r²SCAN DFPT permittivity and Born charges with their ground state (7 atoms, 120 k-points, 448-point k-mesh for the density and further k-points of its own for the field's response): 2.9 min on 16 vCPUs (AMD EPYC).", "Our DFT code, RPA@r²SCAN dielectric matrix at one q-point with its ground state (7 atoms, 4 k-points, 928 empty bands, 150 eV screening cutoff): 23 s on 16 vCPUs (AMD EPYC).", "Our DFT code, DD-RSH-CAM single point (7 atoms, 100 k-points): 2.9 min on 32 vCPUs (Intel Xeon).", "Our DFT code, DD-RSH-CAM's screened stand-in single point with band energies (7 atoms, 100 k-points, bands at 3 k-points): 3.7 min on 32 vCPUs (Intel Xeon).", "Our DFT code, r²SCAN single point, 2 runs (7 atoms): 15 s (48 k-points) and 35 s (180 k-points) on 4 vCPUs (AMD EPYC).", "Our DFT code, r²SCAN single point with band energies (7 atoms, 48 k-points, bands at 196 k-points): 14 s on 16 vCPUs (AMD EPYC).", "Our DFT code, r²SCAN single point with band energies (7 atoms, 48 k-points, bands at 22 k-points): 16 s on 4 vCPUs (AMD EPYC).", "Our DFT code, HSE06 single point with band energies (7 atoms, 100 k-points, bands at 3 k-points): 2.4 min on 32 vCPUs (Intel Xeon).", "Our DFT code, r²SCAN single point with band energies (7 atoms, 100 k-points, bands at 4 k-points): 20 s on 4 vCPUs (Intel Xeon).", "Our DFT code, r²SCAN DFPT Γ-point phonons, permittivity and Born charges with their ground state (7 atoms, 120 k-points, 448-point k-mesh for the density and further k-points of its own for the field's response): 4.7 min on 16 vCPUs (Intel Xeon).", "pydefect, finite-size charge corrections, 32 runs: 2 to 3 s each on 4 vCPUs, summing to 77 s.", "Its runs, timed or not, include those on the perfect crystal, and the semilocal search for the defect's structures."]}}